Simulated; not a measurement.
{"material": "amorphous Ga₆Se₉₄", "family": "selector and phase-change alloys", "design": {"base": "Se", "second": "Ga", "second_percent": 6, "third": null, "third_percent": 0, "fourth": null, "fourth_percent": 0}, "nominal_atomic_percent": {"Ga": 6.0, "Se": 94.0}, "method": "One cell of this glass, which learned potentials quenched from the melt and DFT then relaxed. One cell's values scatter about the glass's. The melts were cooled under a load, which was chosen to bring six trial glasses near their measured densities. So fast a quench leaves more disorder than a real glass has, and the composition may really crystallise or unmix. VASP then calculated the cells in r²SCAN+rVV10 at one k-point, without spin. A cell counts as relaxed if no force is over 0.15 eV/Å. A learned potential proposes how the ions follow a strain or a field, and directions in which it slides are pinned. That can leave one cell's modulus a fifth too high. The moduli are Voigt's averages, an upper bound. Neighbours are counted within 0.4 Å of the sum of their covalent radii but not across four-membered rings, and their means are over the atoms. The mean bond length averages each kind of bond's median. The formation energy is from the elements' crystals and molecules, whose runs had their own cutoff and k-meshes, with no correction. The electrons' responses are plain r²SCAN's. The spectrum is of independent electrons on a finer mesh, with the empty bands raised by HSE06's shift. Tauc's line is fitted where α is 100,000 to 400,000 per cm. The index is at 1550 nm, from that spectrum alone. The index leaves out the defects' absorption, below the Tauc gap or under 0.25 eV in r²SCAN. A nearly gapless cell's index can be a fifth from the others'.", "check_against_measurements": {"summary": "Against measurements on chalcogenide films and glasses, this method's mean error, and its root-mean-square error in a change, were: density 3% low and 4% (32 cases, and 1 with no value); Young's modulus 14% low and 20% (32 cases); index 7% high and 11% (18 cases); dielectric constant κ 4% high and 24% (8 cases, and 2 with no value); Tauc gap 22% low and 29% (27 cases). Over amorphous materials of all sorts, they were 1% high and 2% for 50 bond lengths, and 1% high and 13% for 53 coordination numbers. Between like materials the Tauc gap did no better than predicting no change. There were too few cases to judge dielectric constant κ. No formation energy or thermal conductivity was compared.", "properties": {"density": {"bar": "met", "least_change_taken_as_resolved": "10%"}, "Young's modulus": {"bar": "missed, with an error in a change of 20%, against a bar of 13% and 44% for predicting no change", "least_change_taken_as_resolved": "22%"}, "refractive index": {"bar": "missed, with an error in a change of 11%, against a bar of 3.5% and 22% for predicting no change", "least_change_taken_as_resolved": "13%"}, "mean bond length": {"bar": "missed, with an error in a change of 2.7% among films, against a bar of 2% and 22% for predicting no change", "least_change_taken_as_resolved": "4%"}, "mean coordination number": {"bar": "missed, with an error in a change of 13% (15% among films), against a bar of 10% and 69% for predicting no change", "least_change_taken_as_resolved": "17%"}}, "failed": {"Tauc gap, between like materials": "an error in a change of 29%, against a bar of 9% and 24% for predicting no change"}}, "atoms_in_the_cell": {"Ga": 6, "Se": 94}, "density_g_per_cm3": 4.17, "youngs_modulus_gpa": 13.001, "mean_coordination": 2.18, "mean_bond_length_angstrom": 2.368, "formation_energy_ev_per_atom": 0.002, "refractive_index": 2.66, "tauc_gap_ev": 1.368, "bulk_modulus_gpa": 10.096, "shear_modulus_gpa": 5.057, "electronic_dielectric_constant": 8.039, "hse06_gap_between_levels_at_gamma_ev": 0.543, "failures": [], "structure_from_the_learned_potential": {"cubic_cell_side_angstrom": 14.493, "positions_angstrom": {"Ga": [[13.762, 0.9, 5.63], [12.611, 3.969, 5.373], [2.772, 2.519, 5.769], [7.964, 2.029, 6.494], [1.981, 13.417, 6.494], [5.063, 0.411, 6.024]], "Se": [[9.12, 5.143, 1.669], [8.357, 1.552, 4.141], [7.005, 14.479, 7.266], [3.053, 5.024, 9.852], [10.653, 11.418, 2.955], [4.605, 9.659, 13.422], [0.113, 4.172, 3.908], [0.241, 11.523, 10.595], [4.808, 9.077, 6.484], [12.058, 0.575, 4.004], [11.138, 2.742, 3.916], [14.382, 13.555, 1.152], [6.175, 3.717, 6.607], [10.653, 6.319, 10.956], [10.716, 14.102, 0.723], [5.921, 6.698, 8.75], [11.557, 14.337, 8.258], [5.903, 10.391, 0.873], [8.076, 9.718, 0.418], [2.97, 8.966, 3.713], [9.97, 9.25, 3.616], [0.646, 4.034, 0.403], [1.353, 11.471, 12.821], [9.786, 9.352, 5.933], [2.851, 14.364, 13.565], [6.114, 8.348, 12.21], [10.074, 1.896, 11.377], [14.155, 13.273, 6.607], [8.504, 13.591, 10.08], [2.976, 11.416, 7.306], [9.796, 2.911, 7.751], [2.055, 4.675, 6.399], [2.011, 9.331, 1.616], [8.042, 1.875, 13.859], [2.578, 1.265, 11.754], [2.212, 13.668, 4.092], [3.671, 5.611, 2.305], [6.015, 13.718, 0.767], [12.184, 5.215, 9.665], [3.13, 0.826, 7.48], [8.468, 4.738, 8.513], [2.998, 11.29, 0.809], [4.119, 5.981, 0.033], [9.946, 13.967, 11.837], [7.884, 13.04, 2.07], [7.688, 8.211, 9.113], [5.366, 12.666, 11.992], [4.809, 3.428, 10.034], [13.358, 2.636, 7.185], [11.441, 6.04, 5.68], [12.426, 11.906, 4.422], [8.73, 4.869, 10.814], [14.015, 10.236, 3.905], [1.25, 1.586, 4.095], [6.247, 1.54, 0.882], [6.32, 0.061, 11.075], [13.541, 8.674, 5.575], [6.583, 9.817, 10.361], [0.058, 9.684, 7.454], [12.917, 0.218, 10.181], [8.696, 11.351, 13.296], [8.134, 10.986, 6.251], [2.229, 8.0, 11.768], [1.411, 0.751, 0.763], [0.795, 7.24, 10.064], [10.411, 12.402, 8.568], [13.427, 3.525, 1.93], [4.61, 13.653, 4.031], [1.384, 3.986, 8.551], [13.371, 3.764, 11.165], [7.946, 6.154, 14.464], [9.241, 5.171, 5.328], [0.545, 13.73, 9.967], [3.597, 12.087, 10.54], [1.672, 8.124, 8.078], [11.478, 7.69, 0.362], [4.746, 7.443, 3.262], [7.558, 13.804, 4.268], [9.535, 9.969, 11.654], [6.053, 4.755, 14.045], [9.947, 1.871, 0.739], [0.689, 9.261, 13.019], [11.89, 10.073, 12.075], [5.544, 6.84, 6.432], [11.694, 3.026, 12.627], [12.698, 13.819, 14.003], [0.462, 6.354, 0.35], [6.27, 10.234, 5.058], [12.977, 6.508, 13.548], [11.995, 9.968, 14.372], [5.045, 2.606, 4.813], [8.278, 6.358, 3.613], [4.438, 2.729, 12.208], [4.79, 12.28, 8.484]]}}, "structure_relaxed_by_dft": {"cubic_cell_side_angstrom": 14.617, "positions_angstrom": {"Ga": [[13.85, 0.711, 5.877], [12.427, 3.71, 5.472], [2.668, 2.497, 5.71], [7.823, 2.099, 6.805], [2.048, 13.493, 6.735], [5.028, 0.381, 6.009]], "Se": [[9.153, 5.637, 1.535], [8.476, 1.888, 4.273], [6.957, 14.568, 7.328], [3.262, 4.897, 9.827], [10.872, 11.162, 2.673], [4.7, 9.732, 13.668], [14.418, 3.832, 3.909], [0.405, 11.508, 10.719], [4.682, 9.198, 6.574], [11.953, 0.136, 4.438], [11.026, 2.192, 3.964], [14.573, 13.865, 1.165], [6.056, 3.763, 6.638], [10.62, 6.461, 10.93], [10.96, 14.593, 0.71], [6.033, 6.877, 8.802], [11.876, 14.458, 8.617], [5.954, 10.642, 0.971], [8.153, 10.019, 0.557], [2.759, 8.788, 3.668], [10.035, 9.282, 3.758], [0.4, 3.992, 0.321], [1.373, 11.478, 13.009], [9.52, 9.75, 5.988], [3.02, 14.445, 13.866], [6.206, 8.616, 12.27], [10.157, 1.9, 11.413], [14.345, 13.154, 6.624], [8.992, 13.32, 10.295], [3.423, 11.814, 7.692], [9.755, 3.0, 7.825], [1.976, 4.662, 6.373], [1.899, 9.268, 1.541], [8.193, 2.128, 13.854], [2.793, 1.039, 11.905], [2.22, 13.568, 4.288], [3.72, 5.491, 2.247], [6.328, 14.12, 0.942], [12.195, 5.415, 9.626], [3.121, 0.941, 7.497], [8.403, 4.874, 8.54], [2.898, 11.292, 0.93], [4.034, 5.935, 14.581], [10.085, 14.176, 12.149], [8.292, 13.464, 2.059], [7.745, 8.46, 9.22], [5.534, 12.627, 12.485], [4.938, 3.198, 10.006], [13.329, 2.535, 7.299], [11.387, 5.844, 5.44], [12.988, 11.601, 3.715], [8.746, 4.964, 10.839], [14.005, 9.532, 4.002], [1.05, 1.403, 4.187], [6.483, 1.85, 0.853], [6.313, 14.349, 11.251], [13.312, 8.905, 6.175], [6.446, 10.042, 10.304], [0.329, 9.889, 7.55], [13.254, 0.15, 10.492], [8.7, 11.497, 13.381], [7.721, 11.268, 5.962], [2.431, 8.107, 11.8], [1.615, 0.855, 0.857], [1.08, 7.24, 10.089], [10.788, 12.432, 8.951], [13.348, 3.372, 1.829], [4.525, 13.819, 3.974], [1.488, 3.986, 8.581], [13.429, 3.916, 11.057], [7.782, 6.553, 14.531], [9.144, 5.028, 5.178], [0.724, 13.738, 10.111], [3.806, 11.852, 11.036], [1.824, 8.155, 8.065], [11.802, 8.213, 0.18], [4.642, 7.406, 3.224], [8.1, 14.167, 4.305], [9.703, 9.891, 11.987], [6.082, 4.931, 14.045], [10.104, 2.219, 0.6], [0.727, 9.224, 13.032], [11.913, 10.608, 11.898], [5.551, 6.993, 6.502], [11.802, 3.139, 12.545], [12.949, 14.177, 14.113], [0.339, 6.316, 0.206], [5.909, 10.256, 4.89], [12.975, 6.654, 13.53], [12.614, 10.326, 14.161], [5.032, 2.588, 4.807], [8.163, 6.411, 3.601], [4.658, 2.56, 12.218], [4.682, 13.173, 9.271]]}}, "run_times": ["melt and quench on a learned NEP in LAMMPS, and an anneal on PET-MAD-S 1.6, 6 runs (100 atoms): 1,011 to 1,197 s each on 4 vCPUs (AMD EPYC).", "r²SCAN+rVV10 relaxation in VASP, 6 runs (100 atoms): 863 to 2,069 s each on 16 vCPUs (AMD EPYC, Intel Xeon).", "r²SCAN response to a field in VASP (100 atoms): 3,901 s on 16 vCPUs (AMD EPYC).", "r²SCAN+rVV10 force constants in VASP (100 atoms): 743 s on 16 vCPUs (AMD EPYC).", "r²SCAN+rVV10 elastic constants in VASP, 6 runs (100 atoms): 578 to 1,850 s each on 16 vCPUs (AMD EPYC).", "HSE06 levels in VASP, 4 runs (100 atoms): 226 to 274 s each on 16 vCPUs (AMD EPYC).", "r²SCAN optical spectrum in VASP, 4 runs (100 atoms): 288 to 1,794 s each on 16 vCPUs (AMD EPYC).", "r²SCAN response to a field in VASP, with no result, 3 runs: 53 to 182 s each on 16 vCPUs (AMD EPYC)."]}